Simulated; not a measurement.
{"formula": "BaTe2", "space_group": "I4/mcm", "property": "point defect", "of": {"defect": "N on Te's site"}, "method": {"name": "r²SCAN+rVV10 supercell at one k-point, searched from several starting structures in PBEsol, corrected for its size, and set against HSE06's band edges", "program": "VASP 6.6.1, with our DFT code for the band edges and the permittivity, and pydefect 0.10.1 for the correction", "known_error": "Twenty-four acceptors' levels were 0.26 eV from measured ones on average, and mostly too deep; formation energies were 0.5 eV off for Schottky and Frenkel pairs, nearly all in halides, and a like calculation of neutral oxygen vacancies was 0.8 eV off."}, "notes": ["Charges from +1 to −1 were calculated, in a supercell of 48 atoms whose images lie 13.5 Å apart. There, at one mean-value k-point, away from Γ, VASP relaxed nine defect structures with PBEsol, and then, with r²SCAN+rVV10, the best at each charge that the defect held. A relaxation stops, often at its first step in the second functional, once it is predicted to gain under 4 meV more in the first or 8 meV in the second, and that gain is counted. One that runs out of steps may have up to 50 meV left. The size correction (after Kumagai and Oba) uses a static permittivity of 9.6 to 11.8 by axis.", "N₂ is taken as no richer than at 1000 K and 1 bar, and all else is at 0 K.", "Only the nearest neighbours are listed, so longer bonds may be left out.", "The remaining notes are on the crystal's structure and ground state.", "Without spin–orbit coupling, a narrow gap in r²SCAN+rVV10 of a compound of Sb, Te, Hg or Tl can be too wide as well as too narrow."], "caution": "Some of these results are doubtful; see the notes after them.", "structure": {"cell": {"a": 7.204, "c": 8.925}, "sites": [["Ba", "4a", 0, 0, 0.25], ["Te", "8h", 0.1368, 0.6368, 0]], "relaxed_in": "r²SCAN+rVV10", "starting_structure": "a calculated one from the Materials Project"}, "values": {"host_band_gap_eV": 1.12, "stable_charges": [0, -1], "transition_levels": [{"charges": "0/-1", "above_valence_band_eV": 0.24, "below_conduction_band_eV": 0.88}], "formation_energy_with_fermi_level_at_valence_band_top_eV": {"0": 4.42, "-1": 4.66}, "formation_energy_with_fermi_level_in_mid_gap_eV": 4.1, "growth_for_these_energies": {"favours_the_defect": "most", "chemical_potentials_from_elements_at_0_K_eV": {"N": -1.03, "Te": -0.07}, "in_equilibrium_with": ["N₂ gas at 1000 K and 1 bar", "solid BaTe from the Materials Project"]}, "unpaired_electrons": {"0": 1, "-1": 0}, "capture_of_a_carrier": {"charge_before": 0, "captures": "electron", "zero_phonon_line_eV": 0.88, "relaxation_energy_eV": 0.44, "mean_phonon_energy_meV": 25, "huang_rhys_factor": null, "classical_barrier_to_nonradiative_capture_eV": 0.11, "emission_peak_if_radiative_eV": 0.44, "emission_width_at_300_K_eV": 0.37}}, "ground_state": {"method": "r²SCAN+rVV10", "program": "our DFT code", "energy_above_hull_meV_per_atom": 0, "magnetic_order": "none"}, "notes_on_the_results": {"notes": ["Aligned by the mean electrostatic potential, HSE06's valence-band top lies 0.22 eV below r²SCAN+rVV10's, and its conduction-band bottom 0.23 eV above r²SCAN+rVV10's, whose gap is 0.67 eV with the supercell's settings. These values leave out spin–orbit coupling, which narrows the ground state's gap by 0.05 eV. Unless it is said below, a deep level stays put while those edges move, so its depth changes by that edge's shift.", "At a charge of −1, it has 1 Te at 2.09 Å, where Te had 1 Te at 2.79 Å, and lies 0.5 Å off the site, and one Te atom has moved 1.2 Å towards the defect's site. At a charge of 0, with one unpaired electron and 70% of the atoms' spin on one N, it has 1 Te at 1.99 Å, where Te had 1 Te at 2.79 Å, and lies 0.5 Å off the site, and one Te atom has moved 1.3 Å towards the defect's site.", "At a charge of 0 the defect can capture an electron from the conduction-band bottom, which frees 0.88 eV. The atoms then move, by 9.0 amu^½ Å in mass-weighted distance, and give 0.44 eV to phonons, so the emission peaks at 0.44 eV. Of that relaxation, 0.09 eV is the correction for the cell's size, mostly for the ions' polarisation beyond it. The motion and its forces are only those within the cell. By the forces that set off that motion, the phonons' mean energy is 25 meV, and so the Huang–Rhys factor is 17. That makes the band 0.25 eV wide at half its height in the cold, and 0.37 eV at 300 K. The two states' parabolas cross 0.11 eV up, which is the classical barrier to capture without light. Any error in HSE06's gap passes into these energies. Stiff modes rule the phonons' mean energy, and far softer ones the atoms' motion, so that Huang–Rhys factor can't be trusted. In our tests in GaN, this method's emission peaks were 0.15 to 0.9 eV too low.", "The remaining notes are on the crystal's structure and ground state.", "Learned potentials relaxed some other structures of this formula and put them higher, and DFT didn't calculate them, so one may still be lower."]}, "run_times": {"this_property": ["Our DFT code, r²SCAN single point, 2 runs (6 atoms): 7 s (75 k-points) and 7 s (192 k-points) on 4 vCPUs (AMD EPYC).", "Our DFT code, r²SCAN single point with band energies, 3 runs (6 atoms, 5×5×5 k-mesh): from 7 s (bands at 11 k-points) to 12 s (bands at 59 k-points) on 4 vCPUs (AMD EPYC), summing to 27 s.", "Our DFT code, HSE06 single point with band energies (6 atoms, 75 k-points, bands at 5 k-points): 80 s on 16 vCPUs (AMD EPYC).", "Our DFT code, r²SCAN DFPT Γ-point phonons, permittivity and Born charges with their ground state (6 atoms, 75 k-points, 7×7×7 k-mesh for the density and further k-points of its own for the field's response): 44 s on 16 vCPUs (AMD EPYC).", "pydefect, finite-size charge corrections, 9 runs: 2 s each on 4 vCPUs (AMD EPYC), summing to 18 s.", "Its runs, timed or not, include those on the perfect crystal, and any on an element, but not those behind its hull of competing phases."]}}